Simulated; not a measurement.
{"series": "Core levels after adsorption of SiMe3(NHSiMe3) on Ru(0001)", "what_changes": "how the surface is ended", "about": "These values are gathered from the members' own records, and the series may have further members that aren't given here. A pair of members is compared in the methods that have both. The methods disagree on it if two put it in opposite orders, each by more than any stated margin, and it's otherwise too close to tell if one is within that margin. Signs are counted likewise. A percentage is null where the mean size is within the margin. Agreement between methods doesn't show that they're right.", "quantities": [{"quantity": "Si 2p3/2 binding energy from the Fermi level, in eV", "methods_and_checks": ["Plane-wave PAW DFT in VASP 6.6.1, as the difference of total energies with and without a core hole, corrected on a surface for the hole's periodic images. Each functional takes the same structure, which r²SCAN+rVV10 in our DFT code relaxed, mostly from a learned potential's proposal. Each element's binding energies are tied to one measured line, so the functionals' agreement on their size shows little, and it's their changes between members that test them. The runs have a frozen core, and on our test molecules r²SCAN's 2p shifts of Al, Si, P and S were on average 6 to 7% larger than all-electron PySCF's, by up to 0.6 eV, and some metals' were off by as large a share or more. A small shift whose initial- and final-state parts nearly cancel can be off by a larger one. A member with unlike atoms of an element gives the sort that its note names. Unless the quantity names an element, that atom can be of another element from one member to the next, as the one that binds comes first. Outside metals each face has its own zero, its vacuum level, so a change of binding energy between faces includes that of their potentials, and spectra wouldn't show it as it stands. Members can differ in their site and coverage, and their own records have the known errors."], "members": [{"member": "bare Ru(0001)", "note": "2p3/2 of Si in SiMe3(NHSiMe3), bonded to N and 3 C; its sort is unchecked against measurements", "r²SCAN": 100.56, "RPBE": 100.52, "PBEsol": 100.41}, {"member": "Ru(0001), with a quarter layer of O in hcp hollows (2×2)", "note": "2p3/2 of Si in SiMe3(NHSiMe3), bonded to N and 3 C; its own record has a doubt; its sort is unchecked against measurements. With a hole in every cell the work function is under 2 eV, so the species probably draws too many electrons.", "r²SCAN": 100.49, "RPBE": 100.52, "PBEsol": 100.43}], "agreement": {"margin": 0.1, "all methods": {"on_each_member's_sign": {"agree": 2, "disagree": 0}, "on_each_pair's_order": {"agree": 0, "disagree": 0, "too_close_to_tell": 1}}, "RPBE against r²SCAN": {"on_each_member's_sign": {"agree": 2, "disagree": 0}, "on_each_pair's_order": {"agree": 0, "disagree": 0, "too_close_to_tell": 1}, "mean_difference": -0.005, "mean_absolute_difference_as_percent_of_the_mean_size": 0.0, "mean_absolute_difference_in_changes_between_members_as_percent_of_their_mean_size": null}, "PBEsol against r²SCAN": {"on_each_member's_sign": {"agree": 2, "disagree": 0}, "on_each_pair's_order": {"agree": 0, "disagree": 0, "too_close_to_tell": 1}, "mean_difference": -0.105, "mean_absolute_difference_as_percent_of_the_mean_size": 0.1, "mean_absolute_difference_in_changes_between_members_as_percent_of_their_mean_size": null}}}, {"quantity": "shift from free SiMe3(NHSiMe3)'s Si bonded to N and 3 C, in eV", "methods_and_checks": ["Plane-wave PAW DFT in VASP 6.6.1, as the difference of total energies with and without a core hole, corrected on a surface for the hole's periodic images. Each functional takes the same structure, which r²SCAN+rVV10 in our DFT code relaxed, mostly from a learned potential's proposal. Each element's binding energies are tied to one measured line, so the functionals' agreement on their size shows little, and it's their changes between members that test them. The runs have a frozen core, and on our test molecules r²SCAN's 2p shifts of Al, Si, P and S were on average 6 to 7% larger than all-electron PySCF's, by up to 0.6 eV, and some metals' were off by as large a share or more. A small shift whose initial- and final-state parts nearly cancel can be off by a larger one. A member with unlike atoms of an element gives the sort that its note names. Unless the quantity names an element, that atom can be of another element from one member to the next, as the one that binds comes first. Outside metals each face has its own zero, its vacuum level, so a change of binding energy between faces includes that of their potentials, and spectra wouldn't show it as it stands. Members can differ in their site and coverage, and their own records have the known errors."], "members": [{"member": "bare Ru(0001)", "note": "2p3/2 of Si in SiMe3(NHSiMe3), bonded to N and 3 C; counted from free SiMe3(NHSiMe3)'s Si bonded to N and 3 C; its sort is unchecked against measurements", "r²SCAN": -0.29, "RPBE": -0.41, "PBEsol": -0.3}, {"member": "Ru(0001), with a quarter layer of O in hcp hollows (2×2)", "note": "2p3/2 of Si in SiMe3(NHSiMe3), bonded to N and 3 C; counted from free SiMe3(NHSiMe3)'s Si bonded to N and 3 C; its own record has a doubt; its sort is unchecked against measurements. With a hole in every cell the work function is under 2 eV, so the species probably draws too many electrons.", "r²SCAN": -0.19, "RPBE": -0.26, "PBEsol": -0.15}], "agreement": {"margin": 0.1, "all methods": {"on_each_member's_sign": {"agree": 2, "disagree": 0}, "on_each_pair's_order": {"agree": 0, "disagree": 0, "too_close_to_tell": 1}}, "RPBE against r²SCAN": {"on_each_member's_sign": {"agree": 2, "disagree": 0}, "on_each_pair's_order": {"agree": 0, "disagree": 0, "too_close_to_tell": 1}, "mean_difference": -0.095, "mean_absolute_difference_as_percent_of_the_mean_size": 39.6, "mean_absolute_difference_in_changes_between_members_as_percent_of_their_mean_size": null}, "PBEsol against r²SCAN": {"on_each_member's_sign": {"agree": 2, "disagree": 0}, "on_each_pair's_order": {"agree": 0, "disagree": 0, "too_close_to_tell": 1}, "mean_difference": 0.015, "mean_absolute_difference_as_percent_of_the_mean_size": 10.4, "mean_absolute_difference_in_changes_between_members_as_percent_of_their_mean_size": null}}}, {"quantity": "N 1s binding energy from the Fermi level, in eV", "methods_and_checks": ["Plane-wave PAW DFT in VASP 6.6.1, as the difference of total energies with and without a core hole, corrected on a surface for the hole's periodic images. Each functional takes the same structure, which r²SCAN+rVV10 in our DFT code relaxed, mostly from a learned potential's proposal. Each element's binding energies are tied to one measured line, so the functionals' agreement on their size shows little, and it's their changes between members that test them. The runs have a frozen core, and on our test molecules r²SCAN's 2p shifts of Al, Si, P and S were on average 6 to 7% larger than all-electron PySCF's, by up to 0.6 eV, and some metals' were off by as large a share or more. A small shift whose initial- and final-state parts nearly cancel can be off by a larger one. A member with unlike atoms of an element gives the sort that its note names. Unless the quantity names an element, that atom can be of another element from one member to the next, as the one that binds comes first. Outside metals each face has its own zero, its vacuum level, so a change of binding energy between faces includes that of their potentials, and spectra wouldn't show it as it stands. Members can differ in their site and coverage, and their own records have the known errors."], "members": [{"member": "bare Ru(0001)", "note": "1s of N in SiMe3(NHSiMe3), bonded to H and 2 Si; its sort is unchecked against measurements", "r²SCAN": 397.43, "RPBE": 397.41, "PBEsol": 397.4}, {"member": "Ru(0001), with a quarter layer of O in hcp hollows (2×2)", "note": "1s of N in SiMe3(NHSiMe3), bonded to H and 2 Si; its sort is unchecked against measurements", "r²SCAN": 397.51, "RPBE": 397.54, "PBEsol": 397.54}], "agreement": {"margin": 0.1, "all methods": {"on_each_member's_sign": {"agree": 2, "disagree": 0}, "on_each_pair's_order": {"agree": 0, "disagree": 0, "too_close_to_tell": 1}}, "RPBE against r²SCAN": {"on_each_member's_sign": {"agree": 2, "disagree": 0}, "on_each_pair's_order": {"agree": 0, "disagree": 0, "too_close_to_tell": 1}, "mean_difference": 0.005, "mean_absolute_difference_as_percent_of_the_mean_size": 0.0, "mean_absolute_difference_in_changes_between_members_as_percent_of_their_mean_size": null}, "PBEsol against r²SCAN": {"on_each_member's_sign": {"agree": 2, "disagree": 0}, "on_each_pair's_order": {"agree": 0, "disagree": 0, "too_close_to_tell": 1}, "mean_difference": 0.0, "mean_absolute_difference_as_percent_of_the_mean_size": 0.0, "mean_absolute_difference_in_changes_between_members_as_percent_of_their_mean_size": null}}}, {"quantity": "shift from free SiMe3(NHSiMe3)'s N bonded to H and 2 Si, in eV", "methods_and_checks": ["Plane-wave PAW DFT in VASP 6.6.1, as the difference of total energies with and without a core hole, corrected on a surface for the hole's periodic images. Each functional takes the same structure, which r²SCAN+rVV10 in our DFT code relaxed, mostly from a learned potential's proposal. Each element's binding energies are tied to one measured line, so the functionals' agreement on their size shows little, and it's their changes between members that test them. The runs have a frozen core, and on our test molecules r²SCAN's 2p shifts of Al, Si, P and S were on average 6 to 7% larger than all-electron PySCF's, by up to 0.6 eV, and some metals' were off by as large a share or more. A small shift whose initial- and final-state parts nearly cancel can be off by a larger one. A member with unlike atoms of an element gives the sort that its note names. Unless the quantity names an element, that atom can be of another element from one member to the next, as the one that binds comes first. Outside metals each face has its own zero, its vacuum level, so a change of binding energy between faces includes that of their potentials, and spectra wouldn't show it as it stands. Members can differ in their site and coverage, and their own records have the known errors."], "members": [{"member": "bare Ru(0001)", "note": "1s of N in SiMe3(NHSiMe3), bonded to H and 2 Si; counted from free SiMe3(NHSiMe3)'s N bonded to H and 2 Si; its sort is unchecked against measurements", "r²SCAN": -0.63, "RPBE": -0.75, "PBEsol": -0.62}, {"member": "Ru(0001), with a quarter layer of O in hcp hollows (2×2)", "note": "1s of N in SiMe3(NHSiMe3), bonded to H and 2 Si; counted from free SiMe3(NHSiMe3)'s N bonded to H and 2 Si; its sort is unchecked against measurements", "r²SCAN": -0.39, "RPBE": -0.46, "PBEsol": -0.35}], "agreement": {"margin": 0.1, "all methods": {"on_each_member's_sign": {"agree": 2, "disagree": 0}, "on_each_pair's_order": {"agree": 1, "disagree": 0}}, "RPBE against r²SCAN": {"on_each_member's_sign": {"agree": 2, "disagree": 0}, "on_each_pair's_order": {"agree": 1, "disagree": 0}, "mean_difference": -0.095, "mean_absolute_difference_as_percent_of_the_mean_size": 18.6, "mean_absolute_difference_in_changes_between_members_as_percent_of_their_mean_size": 20.8}, "PBEsol against r²SCAN": {"on_each_member's_sign": {"agree": 2, "disagree": 0}, "on_each_pair's_order": {"agree": 1, "disagree": 0}, "mean_difference": 0.025, "mean_absolute_difference_as_percent_of_the_mean_size": 4.9, "mean_absolute_difference_in_changes_between_members_as_percent_of_their_mean_size": 12.5}}}, {"quantity": "C 1s binding energy from the Fermi level, in eV", "methods_and_checks": ["Plane-wave PAW DFT in VASP 6.6.1, as the difference of total energies with and without a core hole, corrected on a surface for the hole's periodic images. Each functional takes the same structure, which r²SCAN+rVV10 in our DFT code relaxed, mostly from a learned potential's proposal. Each element's binding energies are tied to one measured line, so the functionals' agreement on their size shows little, and it's their changes between members that test them. The runs have a frozen core, and on our test molecules r²SCAN's 2p shifts of Al, Si, P and S were on average 6 to 7% larger than all-electron PySCF's, by up to 0.6 eV, and some metals' were off by as large a share or more. A small shift whose initial- and final-state parts nearly cancel can be off by a larger one. A member with unlike atoms of an element gives the sort that its note names. Unless the quantity names an element, that atom can be of another element from one member to the next, as the one that binds comes first. Outside metals each face has its own zero, its vacuum level, so a change of binding energy between faces includes that of their potentials, and spectra wouldn't show it as it stands. Members can differ in their site and coverage, and their own records have the known errors."], "members": [{"member": "bare Ru(0001)", "note": "1s of C in SiMe3(NHSiMe3), bonded to 3 H and Si; its own record has a doubt; its sort is unchecked against measurements. With a hole in every cell the work function is under 2 eV, so the species probably draws too many electrons.", "r²SCAN": 284.64, "RPBE": 284.63, "PBEsol": 284.53}, {"member": "Ru(0001), with a quarter layer of O in hcp hollows (2×2)", "note": "1s of C in SiMe3(NHSiMe3), bonded to 3 H and Si; the mean of 4 at 284.09 and 2 at 283.52 in r²SCAN; its own record has a doubt; its sort is unchecked against measurements. With a hole in every cell the work function is under 2 eV, so the species probably draws too many electrons.", "r²SCAN": 283.9, "RPBE": 284.0, "PBEsol": 283.9}], "agreement": {"margin": 0.1, "all methods": {"on_each_member's_sign": {"agree": 2, "disagree": 0}, "on_each_pair's_order": {"agree": 1, "disagree": 0}}, "RPBE against r²SCAN": {"on_each_member's_sign": {"agree": 2, "disagree": 0}, "on_each_pair's_order": {"agree": 1, "disagree": 0}, "mean_difference": 0.045, "mean_absolute_difference_as_percent_of_the_mean_size": 0.0, "mean_absolute_difference_in_changes_between_members_as_percent_of_their_mean_size": 14.9}, "PBEsol against r²SCAN": {"on_each_member's_sign": {"agree": 2, "disagree": 0}, "on_each_pair's_order": {"agree": 1, "disagree": 0}, "mean_difference": -0.055, "mean_absolute_difference_as_percent_of_the_mean_size": 0.0, "mean_absolute_difference_in_changes_between_members_as_percent_of_their_mean_size": 14.9}}}, {"quantity": "shift from free SiMe3(NHSiMe3)'s C bonded to 3 H and Si, in eV", "methods_and_checks": ["Plane-wave PAW DFT in VASP 6.6.1, as the difference of total energies with and without a core hole, corrected on a surface for the hole's periodic images. Each functional takes the same structure, which r²SCAN+rVV10 in our DFT code relaxed, mostly from a learned potential's proposal. Each element's binding energies are tied to one measured line, so the functionals' agreement on their size shows little, and it's their changes between members that test them. The runs have a frozen core, and on our test molecules r²SCAN's 2p shifts of Al, Si, P and S were on average 6 to 7% larger than all-electron PySCF's, by up to 0.6 eV, and some metals' were off by as large a share or more. A small shift whose initial- and final-state parts nearly cancel can be off by a larger one. A member with unlike atoms of an element gives the sort that its note names. Unless the quantity names an element, that atom can be of another element from one member to the next, as the one that binds comes first. Outside metals each face has its own zero, its vacuum level, so a change of binding energy between faces includes that of their potentials, and spectra wouldn't show it as it stands. Members can differ in their site and coverage, and their own records have the known errors."], "members": [{"member": "bare Ru(0001)", "note": "1s of C in SiMe3(NHSiMe3), bonded to 3 H and Si; counted from free SiMe3(NHSiMe3)'s C bonded to 3 H and Si; its own record has a doubt; its sort is unchecked against measurements. With a hole in every cell the work function is under 2 eV, so the species probably draws too many electrons.", "r²SCAN": 0.1, "RPBE": -0.05, "PBEsol": 0.06}, {"member": "Ru(0001), with a quarter layer of O in hcp hollows (2×2)", "note": "1s of C in SiMe3(NHSiMe3), bonded to 3 H and Si; the mean of 4 at -0.29 and 2 at -0.86 in r²SCAN; counted from free SiMe3(NHSiMe3)'s C bonded to 3 H and Si; its own record has a doubt; its sort is unchecked against measurements. With a hole in every cell the work function is under 2 eV, so the species probably draws too many electrons.", "r²SCAN": -0.48, "RPBE": -0.53, "PBEsol": -0.44}], "agreement": {"margin": 0.1, "all methods": {"on_each_member's_sign": {"agree": 1, "disagree": 0, "too_close_to_tell": 1}, "on_each_pair's_order": {"agree": 1, "disagree": 0}}, "RPBE against r²SCAN": {"on_each_member's_sign": {"agree": 1, "disagree": 0, "too_close_to_tell": 1}, "on_each_pair's_order": {"agree": 1, "disagree": 0}, "mean_difference": -0.1, "mean_absolute_difference_as_percent_of_the_mean_size": 34.5, "mean_absolute_difference_in_changes_between_members_as_percent_of_their_mean_size": 17.2}, "PBEsol against r²SCAN": {"on_each_member's_sign": {"agree": 1, "disagree": 0, "too_close_to_tell": 1}, "on_each_pair's_order": {"agree": 1, "disagree": 0}, "mean_difference": 0.0, "mean_absolute_difference_as_percent_of_the_mean_size": 13.8, "mean_absolute_difference_in_changes_between_members_as_percent_of_their_mean_size": 13.8}}}, {"quantity": "shift from the substrate's own line, of a surface atom that the species has changed, in eV", "methods_and_checks": ["Plane-wave PAW DFT in VASP 6.6.1, as the difference of total energies with and without a core hole, corrected on a surface for the hole's periodic images. Each functional takes the same structure, which r²SCAN+rVV10 in our DFT code relaxed, mostly from a learned potential's proposal. Each element's binding energies are tied to one measured line, so the functionals' agreement on their size shows little, and it's their changes between members that test them. The runs have a frozen core, and on our test molecules r²SCAN's 2p shifts of Al, Si, P and S were on average 6 to 7% larger than all-electron PySCF's, by up to 0.6 eV, and some metals' were off by as large a share or more. A small shift whose initial- and final-state parts nearly cancel can be off by a larger one. A member with unlike atoms of an element gives the sort that its note names. Unless the quantity names an element, that atom can be of another element from one member to the next, as the one that binds comes first. Outside metals each face has its own zero, its vacuum level, so a change of binding energy between faces includes that of their potentials, and spectra wouldn't show it as it stands. Members can differ in their site and coverage, and their own records have the known errors."], "members": [{"member": "bare Ru(0001)", "note": "3d5/2 of surface Ru bonded to H and 9 Ru; its sort is unchecked against measurements", "r²SCAN": -0.3, "RPBE": -0.3, "PBEsol": -0.26}, {"member": "Ru(0001), with a quarter layer of O in hcp hollows (2×2)", "note": "3d5/2 of surface Ru bonded to H and 9 Ru; its sort is unchecked against measurements", "r²SCAN": -0.42, "RPBE": -0.4, "PBEsol": -0.36}], "agreement": {"margin": 0.1, "all methods": {"on_each_member's_sign": {"agree": 2, "disagree": 0}, "on_each_pair's_order": {"agree": 0, "disagree": 0, "too_close_to_tell": 1}}, "RPBE against r²SCAN": {"on_each_member's_sign": {"agree": 2, "disagree": 0}, "on_each_pair's_order": {"agree": 0, "disagree": 0, "too_close_to_tell": 1}, "mean_difference": 0.01, "mean_absolute_difference_as_percent_of_the_mean_size": 2.8, "mean_absolute_difference_in_changes_between_members_as_percent_of_their_mean_size": 16.7}, "PBEsol against r²SCAN": {"on_each_member's_sign": {"agree": 2, "disagree": 0}, "on_each_pair's_order": {"agree": 0, "disagree": 0, "too_close_to_tell": 1}, "mean_difference": 0.05, "mean_absolute_difference_as_percent_of_the_mean_size": 13.9, "mean_absolute_difference_in_changes_between_members_as_percent_of_their_mean_size": 16.7}}}]}